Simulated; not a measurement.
{"formula": "ZrSb", "space_group": "P2_13", "property": "electron–phonon coupling and superconductivity", "method": {"name": "Harmonic phonons and their coupling to the electrons by linear response in PBEsol, with spin–orbit coupling, and then the isotropic Eliashberg equations, with an assumed μ* of 0.13, the conventional value (arXiv:cond-mat/9604124), which we take at the phonons' root mean square energy", "program": "dft", "known_error": "In our tests on 11 heavy superconductors it gave 0.4 to 3.4 times the measured transition temperatures, and typically 0.8 times."}, "notes": ["The mesh of phonons stands for a supercell 11 Å wide. The electrons' smearing of 0.4 eV, with which the phonons were calculated, can hide a weak charge-density wave. For the sums over the Fermi surface, the phonons and their coupling were interpolated onto a much denser mesh.", "A transition temperature of zero means that none was found down to 0.1 K.", "It's in PBEsol since we don't run r²SCAN's linear response with spin–orbit coupling.", "The remaining notes are on the crystal's structure and ground state.", "A real form can lie above another if it is made at high pressure or temperature. DFT can also misrank two forms, as r²SCAN puts rutile above anatase, and hcp Co above bcc."], "caution": "Some of these results are doubtful; see the notes after them.", "values": {"electron_phonon_coupling_lambda": 0.24, "lambda_by_the_element_that_moves": {"Zr": 0.12, "Sb": 0.12}, "three_lowest_branches_share_of_lambda_percent": 18, "most_strongly_coupled_share_of_the_zone_that_gives_half_of_lambda_percent": 44, "superconducting_temperature_K": 0.0, "superconducting_temperature_at_other_mu_star_K": {"0.10": 0, "0.16": 0}, "superconducting_temperature_anisotropic_K": 0.0, "sommerfeld_coefficient_with_phonon_enhancement_mJ_per_K2_per_mol_of_formula_units": 2.6, "states_of_both_spins_at_fermi_level_per_eV_per_atom": 0.44, "plasma_energy_eV": 3.7, "root_mean_square_fermi_speed_1e6_m_per_s": 0.52, "coupling_weighted_logarithmic_mean_phonon_energy_meV": 16, "coupling_weighted_root_mean_square_phonon_energy_meV": 18, "lambda_times_mean_square_phonon_energy_meV2": 82, "phonon_energy_below_which_half_of_lambda_lies_meV": 17, "highest_phonon_energy_meV": 27}, "structure": {"cell": {"a": 5.674}, "sites": [["Zr", "4a", 0.1064, 0.1064, 0.1064], ["Sb", "4a", 0.4073, 0.4073, 0.4073]], "relaxed_in": "r²SCAN", "starting_structure": "a calculated one from the Materials Project"}, "ground_state": {"method": "r²SCAN", "program": "dft", "energy_above_hull_meV_per_atom": 9, "magnetic_order": "none"}, "notes_on_the_results": {"notes": ["The values aren't for the structure given, but for the one to which it relaxes again in PBEsol without spin–orbit coupling, where its volume is 3.3% smaller.", "With an eighth of the points on the mesh for the Fermi surface, λ comes out within 1%. The full mesh's density of states is within 3% of the converged one. The phonons' own mesh wasn't refined.", "The remaining notes are on the crystal's structure and ground state.", "The crystal lies 9 meV per atom above another structure of this formula, one from the Materials Project in space group Cmcm."]}, "run_times": {"this_property": ["PBEsol single point, 2 runs (8 atoms): 4 s (54 k-points) and 14 s (500 k-points) on 4 vCPUs (Intel Xeon 6975P-C).", "PBEsol relaxation (8 atoms, 250 k-points, 5 steps): 13 s on 4 vCPUs (Intel Xeon Platinum 8488C).", "PBEsol+SOC DFPT electron–phonon coupling with its ground state, Boltzmann resistivity and Eliashberg equations (8 atoms, 6×6×6 k-mesh, 2×2×2 q-mesh, 16×16×16 fine k- and q-mesh): 45 min on 60 vCPUs (Intel Xeon).", "Together these used 45 vCPU-hours."]}}